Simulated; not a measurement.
{"formula": "RuSb2Te", "space_group": "Immm", "property": "Mössbauer parameters", "of": {"nucleus": "99Ru"}, "method": {"name": "r²SCAN+rVV10", "program": "dft", "known_error": "In our tests its isomer shifts missed 11 measured ones by 0.06 mm/s on average, of a range of 1.9."}, "notes": ["The parameters are for atoms at rest. Velocities are for the γ ray of 89.4 keV. The coupling is eQVzz, for the excited level's tabulated quadrupole moment Q of +231 mb (Stone, IAEA, INDC(NDS)-0833, 2021).", "The isomer shift is against Ru metal, from the density at the nucleus by a straight line that is fitted to the measured shifts of 11 sites. Four of those are complex ions, which we calculated in salts of our own choice. We haven't compared this nucleus's calculated couplings with measured ones.", "Spin–orbit coupling is left out, which can move the gradients at and beside Sb and Te. In our tests it moved some heavy elements' by next to nothing, and Bi's in Bi₂Se₃ by over half."], "caution": "The crystal's structure or ground state is in some doubt; see the notes after the results.", "values": {"sites": {"Ru": {"isomer_shift_mm_per_s": -0.5, "quadrupole_coupling_mm_per_s": 0.66, "Vzz_1e21_V_per_m2": 8.52, "asymmetry": 0.32, "Vzz_axis": "towards a neighbouring Te"}}}, "structure": {"cell": {"a": 9.224, "b": 9.344, "c": 9.351}, "sites": [["Ru", "8k", 0.25, 0.25, 0.25], ["Sb", "8m", 0.1541, 0, 0.158], ["Sb", "8n", 0.1601, 0.3467, 0], ["Te", "8l", 0, 0.3254, 0.3422]], "relaxed_in": "r²SCAN+rVV10", "starting_structure": "a calculated one from the Alexandria database"}, "ground_state": {"method": "r²SCAN+rVV10", "program": "dft", "energy_above_hull_meV_per_atom": 55, "magnetic_order": "none"}, "notes_on_the_results": {"notes": ["By Löwdin's projections, Ru's d orbitals hold 7.61 electrons, and dxy + dx²−y² − (dxz + dyz)/2 − dz² is +0.21, with z along the axis of Vzz. These counts move charge from anions to cations, so they compare only between sites with like neighbours, and to about 0.03 electron. A positive imbalance makes Vzz more positive, but uneven p orbitals, which aren't counted, often outweigh it.", "The remaining notes are on the crystal's structure and ground state.", "The crystal lies 55 meV per atom above another structure of this formula, one from our own calculations in space group P-1.", "The ground state's bands, in r²SCAN+rVV10, touch or overlap only slightly, and that functional can close a real gap."]}, "run_times": {"this_property": ["r²SCAN+rVV10 single point with electric field gradients, 2 runs (16 atoms): 19 s (500 k-points) and 21 s (6×6×6 k-mesh) on 16 vCPUs (AMD EPYC).", "r²SCAN+rVV10 single point (16 atoms, 6×6×6 k-mesh): 14 s on 16 vCPUs (AMD EPYC).", "Together these used 14 vCPU-minutes."]}}